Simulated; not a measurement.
{"formula": "BaSrSnBr6", "space_group": "P4_2nm", "property": "Bader charges", "method": {"name": "r²SCAN+rVV10, with Bader's analysis of the density", "program": "our DFT code", "known_error": "In our tests on over 100 crystals, our DFT code's and VASP's mean charges of an element differed by 0.01 e in the median, and by about 0.3 e at most, in perchlorates, where our DFT code's match a calculation with all the electrons."}, "notes": ["A Bader charge is not an oxidation state: in a salt it's usually smaller, and in an alloy it also counts how the atoms share the space.", "Our own script averages the atoms' charges, and gives any maximum of the density on a bond between two like atoms of a non-metal or metalloid to those atoms.", "The values leave out spin–orbit coupling.", "The remaining notes are on the crystal's structure and ground state.", "The gap of a halide in r²SCAN+rVV10 is typically 25 to 35% too narrow, by our tests.", "With spin–orbit coupling a gap in r²SCAN+rVV10 is usually too narrow, so it needn't be nearer the real one than the gap without."], "structure": {"cell": {"a": 7.124, "c": 14.078}, "sites": [["Ba", "2a", 0, 0, 0], ["Sr", "2a", 0, 0, 0.3334], ["Sn", "2a", 0, 0, 0.6674], ["Br", "4c", 0.1861, 0.1861, 0.5031], ["Br", "4c", 0.1992, 0.1992, 0.8231], ["Br", "4c", 0.2049, 0.2049, 0.1744]], "relaxed_in": "r²SCAN+rVV10", "starting_structure": "a calculated one from the Alexandria database"}, "values": {"mean_charges_e": {"Ba": 1.58, "Sr": 1.6, "Sn": 1.25, "Br": -0.74}, "mean_basin_volumes_Å3": {"Ba": 28.6, "Sr": 19.8, "Sn": 23.8, "Br": 45.0}}, "ground_state": {"method": "r²SCAN+rVV10", "program": "our DFT code", "energy_above_hull_meV_per_atom": 98, "magnetic_order": "none"}, "notes_on_the_results": {"notes": ["The basins leave out 4% of the cell, where the density is under 0.001 electrons per bohr³."]}, "run_times": {"this_property": ["Our DFT code, r²SCAN+rVV10 single point with Bader charges (18 atoms, 64 k-points): 29 s on 4 vCPUs (AMD EPYC)."]}}